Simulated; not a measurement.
{"film": "amorphous GeSe", "guest": "Os", "charge": "0", "method": "Plane-wave PAW DFT in our DFT code, at Γ, in fixed periodic cells with one added atom of the guest. Many starts were proposed by a learned potential, and r²SCAN found every structure here, with a cutoff of 330 eV, coarse grids and a held total spin. Energies are single points at those structures, with a free spin and the program's search for lower electronic states, in r²SCAN, r²SCAN+rVV10 and PBEsol at 570 eV, and in HSE06 and DD-PBE0 at 510 eV. (The cutoffs are smooth, and the program's warnings quote their upper ends, 10% higher.) Another method may prefer another site, spin or path than r²SCAN's. DD-PBE0 is PBE0 with 1/ε∞ of exact exchange, here 0.11. A full shell with a wide gap was tested for a magnetic state only in r²SCAN. There is no spin–orbit coupling, and no thermal or zero-point term. A cell's highest filled and lowest empty Kohn–Sham levels are given where they lie at the guest, shifted for its images, which can put them outside the gap.", "cells": "The film is modelled by 6 periodic cells, with no surface, which were chosen from 10 for a low energy and a wide gap. First a learned NEP potential quenched them from the melt at a median rate of about 0.5 K/ps under 0.3 GPa, and the learned PET-MAD-S 1.6 annealed those. r²SCAN, in an earlier build of our DFT code, then aged each by keeping whichever of over 100 local disturbances lowered it, and r²SCAN+rVV10 relaxed it to zero stress. This record uses 2 of them.", "check_against_measurements": "This film and charge haven't been checked. In the method's main check, which it missed, singly charged ions' barriers in SiO₂ and As₂Se₃ were about a quarter too low. Six looser comparisons were from 56% too low to 31% too high, and four disputed or doubtful measurements were missed by factors of 2 to 9.", "known_errors": "Cells' barriers scatter by a median 21% of their mean. A missed chain leaves a barrier too high, and a missed site too low. Searched twice as hard from another seed, 11 barriers under 2.8 eV moved by a mean of 7% (37% at worst). Higher ones are usually too high: 11 moved by a mean of 12% (39% at worst), mostly downwards. The RPA, at r²SCAN's structures, differed from 113 full shells' barriers by a mean of 4%, and VASP's r²SCAN from 14 barriers by 1%. In cells four times as large, 9 barriers at charge +1 moved by a mean of 1.4%, and 3 other saddles weren't found again. Real films have rarer and deeper traps, and other defects, than a few small cells do.", "film_alone": {"atoms_in_a_cell": {"Ge": 52, "Se": 52}, "density_g_per_cm3": 4.72, "r²SCAN_permittivity_at_Γ_as_a_median_of_three_cells": {"static": 15.19, "optical": 8.98}, "gap_at_Γ_eV": {"r²SCAN": 0.98, "r²SCAN+rVV10": 0.97, "PBEsol": 0.78, "HSE06": 1.33, "DD-PBE0": 1.3}}, "definitions": "A cell's barrier is the highest top on the lowest chain of hops found that takes the guest from its lowest site to a site at least 10 Å away, and counts from the lowest site. The search, in r²SCAN, pulled the guest from the low sites in many directions, ran elastic bands between some of them, converged the saddles that mattered, and relaxed to both sides of each. The other methods were run only at the first site and r²SCAN's one or two highest tops, so they can miss their own highest. It's that atom's own barrier, with no field and no other defect. The charge is the whole cell's, and the barrier has no correction for its images. The film's strain energy is that of its atoms as they stand, with the guest taken away, over the untouched film. Its lasting change compares the last site with the first, each emptied and relaxed. Two of the film's atoms count as bonded up to 0.33 Å over their covalent radii's sum, unless both are Si, Ge, B or P and they share two or more N, O or C neighbours. A bond is listed as broken or made only if their distance also changes by over 0.5 Å, and a metal's contacts with metals, Si or Ge aren't listed.", "this_charge's_mean_energy_over_the_stablest_at_mid-gap_eV": {"r²SCAN": 0.0, "HSE06": 0.0}, "mean_barrier_eV": {"r²SCAN": 3.35, "r²SCAN+rVV10": 3.3, "PBEsol": 2.63, "HSE06": 3.54, "DD-PBE0": 3.08}, "methods_spread_percent_of_r²SCAN's": 27, "methods_agree_on_the_cells'_order": true, "rates": {"about": "log₁₀ of the rate a second of such a move, from each method's mean barrier, with an assumed prefactor of 10¹³ a second, no field, and the film and the charge unchanged. An error of 0.2 eV is 1.5 powers of ten at 400 °C.", "100 °C": {"r²SCAN": -32.2, "r²SCAN+rVV10": -31.6, "PBEsol": -22.5, "HSE06": -34.8, "DD-PBE0": -28.6, "r²SCAN's_slowest_and_fastest_cells": [-37.0, -27.6]}, "400 °C": {"r²SCAN": -12.1, "r²SCAN+rVV10": -11.7, "PBEsol": -6.7, "HSE06": -13.5, "DD-PBE0": -10.1, "r²SCAN's_slowest_and_fastest_cells": [-14.7, -9.5]}}, "by_cell": {"cell 1": {"search": "392 pulls (158 of them drawing together atoms of the film that had lost a bond) and 20 bands met 342 sites and 26 converged saddles, in 26,963 force calls, of which the last 8,358 gained little or nothing.", "barrier_eV": {"r²SCAN": 3.01, "r²SCAN+rVV10": 2.93, "PBEsol": 2.34, "HSE06": 3.17, "DD-PBE0": 2.73}, "r²SCAN": {"lowest_site": {"film's_bonds_changed": {"broken": {"Ge–Se": 4, "Ge–Ge": 1}, "made": {"Ge–Ge": 1, "Ge–Se": 3}}, "neighbours_Å": "Ge 2.40, Ge 2.43, Ge 2.48, Se 2.49, Se 2.52, Se 2.56", "guest's_Bader_charge_e": -0.06, "cell's_moment_μB": 0, "film's_strain_energy_eV": 1.84, "atoms_within_3.6_Å_of_the_guest_xyz": "Ge 2.28 0.75 0.06; Ge -0.42 2.39 -0.14; Ge -2.09 -1.28 0.35; Se 0.00 0.32 2.47; Se 0.07 0.00 -2.52; Se 1.02 -2.34 -0.07; Ge 3.21 -1.46 0.56"}, "highest_top": {"distance_from_the_lowest_site_Å": 6.0, "film's_bonds_changed_since_then": {"broken": {"Ge–Ge": 3, "Ge–Se": 2}, "made": {"Ge–Se": 5, "Ge–Ge": 1}}, "neighbours_Å": "Se 2.42, Ge 2.44, Ge 2.53, Ge 2.57, Se 2.71, Ge 2.82, Ge 2.95", "guest's_Bader_charge_e": -0.2, "cell's_moment_μB": 0, "film's_strain_energy_eV": 3.07, "atoms_within_3.6_Å_of_the_guest_xyz": "Se -1.65 1.31 -1.19; Ge -0.57 1.32 1.98; Ge 1.33 2.12 -0.37; Ge -1.65 -1.95 -0.29; Se 0.31 -1.51 2.23; Ge 2.70 -0.78 -0.28; Ge 0.45 -1.35 -2.58; Ge -2.11 -1.80 2.05; Se 2.55 0.93 -2.20"}, "hops": [{"top_eV": 1.98, "neighbours_at_the_top_Å": "Ge 2.35, Ge 2.46, Se 2.47, Ge 2.52, Se 2.55, Ge 2.79", "next_site_eV": 1.34, "neighbours_there_Å": "Ge 2.30, Ge 2.36, Ge 2.38, Se 2.50, Se 2.54", "guest_moves_Å": 1.5, "film's_largest_move_Å": 1.6, "lesser_sites_passed": 2}, {"top_eV": 2.8, "neighbours_at_the_top_Å": "Ge 2.30, Ge 2.40, Se 2.42, Se 2.50, Ge 2.62", "next_site_eV": 1.35, "neighbours_there_Å": "Ge 2.28, Ge 2.42, Ge 2.47, Se 2.48, Se 2.60, Se 2.70", "guest_moves_Å": 1.8, "film's_largest_move_Å": 1.0}, {"top_eV": 2.73, "top_is": "the highest point of a pull or a band, as no saddle converged", "neighbours_at_the_top_Å": "Ge 2.34, Ge 2.38, Ge 2.44, Se 2.52", "next_site_eV": 1.77, "neighbours_there_Å": "Ge 2.34, Ge 2.40, Se 2.45, Ge 2.55, Se 2.55", "guest_moves_Å": 1.8, "film's_largest_move_Å": 1.4, "lesser_sites_passed": 2}, {"top_eV": 3.01, "neighbours_at_the_top_Å": "Se 2.42, Ge 2.44, Ge 2.53, Ge 2.57, Se 2.71, Ge 2.82, Ge 2.95", "next_site_eV": 1.38, "neighbours_there_Å": "Ge 2.36, Ge 2.38, Ge 2.40, Se 2.43, Se 2.44", "guest_moves_Å": 3.2, "film's_largest_move_Å": 1.7, "lesser_sites_passed": 11}, {"top_eV": 2.22, "neighbours_at_the_top_Å": "Ge 2.36, Ge 2.39, Se 2.44, Se 2.53, Se 2.54, Ge 3.17", "next_site_eV": 0.72, "neighbours_there_Å": "Ge 2.37, Ge 2.38, Se 2.44, Se 2.54, Se 2.55, Se 2.62", "guest_moves_Å": 2.3, "film's_largest_move_Å": 0.9, "lesser_sites_passed": 3}, {"top_eV": 2.81, "neighbours_at_the_top_Å": "Se 2.40, Ge 2.48, Se 2.48, Se 2.50, Ge 2.52, Se 2.67", "next_site_eV": 1.97, "neighbours_there_Å": "Ge 2.32, Ge 2.37, Ge 2.42, Se 2.53, Se 2.59, Se 2.68", "guest_moves_Å": 3.2, "film's_largest_move_Å": 1.4, "lesser_sites_passed": 3}], "film's_bonds_changed_at_the_end": {"broken": {"Ge–Ge": 2, "Ge–Se": 3}, "made": {"Ge–Se": 6, "Ge–Ge": 1}}, "lasting_change_in_the_film_eV": 0.0}}, "cell 2": {"search": "4 paths that a learned potential proposed, 173 pulls (61 of them drawing together atoms of the film that had lost a bond) and 6 bands met 202 sites and 16 converged saddles, in 12,431 force calls, of which the last 7,987 gained little or nothing.", "barrier_eV": {"r²SCAN": 3.7, "r²SCAN+rVV10": 3.67, "PBEsol": 2.92, "HSE06": 3.92, "DD-PBE0": 3.44}, "r²SCAN": {"lowest_site": {"film's_bonds_changed": {"broken": {"Ge–Se": 6, "Ge–Ge": 1}, "made": {"Ge–Se": 3, "Ge–Ge": 1}}, "neighbours_Å": "Ge 2.37, Ge 2.38, Ge 2.39, Se 2.55, Se 2.56, Se 2.60", "guest's_Bader_charge_e": -0.1, "cell's_moment_μB": 0, "film's_strain_energy_eV": 2.04, "atoms_within_3.6_Å_of_the_guest_xyz": "Ge 0.86 0.17 -2.20; Ge 1.57 1.28 1.25; Ge -1.12 2.10 -0.20; Se 1.16 -2.28 -0.08; Se -0.73 -0.66 2.37; Se -2.26 -0.85 -0.98"}, "highest_top": {"distance_from_the_lowest_site_Å": 7.8, "film's_bonds_changed_since_then": {"broken": {"Ge–Se": 10, "Ge–Ge": 3}, "made": {"Ge–Se": 13, "Ge–Ge": 2}}, "neighbours_Å": "Ge 2.33, Se 2.42, Ge 2.50, Se 2.56, Ge 2.62, Ge 2.67", "guest's_Bader_charge_e": -0.16, "cell's_moment_μB": 0, "film's_strain_energy_eV": 3.63, "atoms_within_3.6_Å_of_the_guest_xyz": "Ge -0.26 -0.48 -2.27; Se 0.20 2.26 0.84; Ge 0.13 -1.64 1.87; Se -2.52 -0.44 -0.15; Ge 2.43 -0.88 -0.43; Ge 1.28 1.73 -1.58; Se 2.59 -1.04 2.12"}, "hops": [{"top_eV": 2.39, "top_is": "the highest point of a pull or a band, as no saddle converged", "neighbours_at_the_top_Å": "Ge 2.34, Ge 2.45, Ge 2.46, Se 2.60, Se 2.61, Se 2.62, Ge 2.88", "next_site_eV": 0.44, "neighbours_there_Å": "Ge 2.36, Ge 2.37, Ge 2.38, Se 2.55, Se 2.56, Se 2.59", "guest_moves_Å": 0.9, "film's_largest_move_Å": 1.7, "lesser_sites_passed": 2}, {"top_eV": 2.69, "top_is": "the highest point of a pull or a band, as no saddle converged", "neighbours_at_the_top_Å": "Ge 2.32, Ge 2.34, Ge 2.39, Se 2.49, Se 2.55", "next_site_eV": 1.63, "neighbours_there_Å": "Ge 2.33, Ge 2.35, Ge 2.44, Se 2.47, Se 2.48, Ge 2.84", "guest_moves_Å": 2.5, "film's_largest_move_Å": 2.1, "lesser_sites_passed": 2}, {"top_eV": 3.18, "top_is": "the highest point of a pull or a band, as no saddle converged", "neighbours_at_the_top_Å": "Ge 2.42, Ge 2.45, Ge 2.47, Se 2.48, Se 2.59, Ge 2.64, Ge 2.94", "next_site_eV": 1.66, "neighbours_there_Å": "Ge 2.38, Ge 2.42, Ge 2.42, Ge 2.49, Se 2.54, Se 2.58", "guest_moves_Å": 2.0, "film's_largest_move_Å": 1.4, "lesser_sites_passed": 3}, {"top_eV": 3.0, "neighbours_at_the_top_Å": "Ge 2.35, Ge 2.38, Ge 2.42, Ge 2.42, Se 2.56", "next_site_eV": 1.85, "neighbours_there_Å": "Ge 2.33, Ge 2.37, Ge 2.41, Ge 2.44, Se 2.50", "guest_moves_Å": 1.8, "film's_largest_move_Å": 2.3, "lesser_sites_passed": 1}, {"top_eV": 3.7, "top_is": "the highest point of a pull or a band, as no saddle converged", "neighbours_at_the_top_Å": "Ge 2.33, Se 2.42, Ge 2.50, Se 2.56, Ge 2.62, Ge 2.67", "next_site_eV": 1.58, "neighbours_there_Å": "Ge 2.38, Se 2.43, Ge 2.46, Se 2.47, Ge 2.48, Ge 2.59", "guest_moves_Å": 2.0, "film's_largest_move_Å": 2.0, "lesser_sites_passed": 1}, {"top_eV": 3.61, "neighbours_at_the_top_Å": "Ge 2.30, Ge 2.43, Se 2.46, Se 2.54, Se 2.58, Ge 3.22", "next_site_eV": 2.27, "neighbours_there_Å": "Ge 2.38, Ge 2.42, Se 2.42, Se 2.52, Ge 2.52, Se 2.81", "guest_moves_Å": 2.4, "film's_largest_move_Å": 1.4, "lesser_sites_passed": 2}], "film's_bonds_changed_at_the_end": {"broken": {"Ge–Ge": 6, "Ge–Se": 19}, "made": {"Ge–Ge": 5, "Ge–Se": 19}}, "lasting_change_in_the_film_eV": 0.58}}}, "doubts": ["Some of these results are doubtful; see the notes after them."], "notes_on_the_results": {"doubts": ["The highest top in cell 2 is the highest point of a pull or a band, as no saddle converged, so it's rough.", "In cell 2 the guest leaves the film damaged, so a lower way probably exists, which may be a collective one."]}, "run_times": ["further relaxations at one charge, in r²SCAN at the searches' cutoff, in our DFT code, 2 runs (105 atoms): 215 to 226 s each on one H100.", "a stretch of the search for hops, in r²SCAN at the searches' cutoff, in our DFT code, 5 runs (105 atoms): 491 to 2,058 s each on one H100.", "searches for saddles and their ends with a learned potential, and not DFT, 4 runs (105 atoms): 622 to 810 s each on one shared H100.", "bands that could complete a lower chain, in r²SCAN at the searches' cutoff, in our DFT code (105 atoms): 99 s on one H100.", "single points in r²SCAN, with the search for lower states, in our DFT code, 8 runs (104 to 105 atoms): 193 to 5,747 s each on 8 vCPUs (AMD EPYC 9755).", "single points in r²SCAN, then r²SCAN+rVV10, then PBEsol, with the search for lower states, in our DFT code, 6 runs (105 atoms): 680 to 1,381 s each on 8 vCPUs (AMD EPYC 9755).", "single points in HSE06, then DD-PBE0, with the search for lower states, in our DFT code, 6 runs (105 atoms): 53 to 96 s each on one H100.", "relaxations of the film with the guest taken out, in r²SCAN at the searches' cutoff, in our DFT code, 2 runs (104 atoms): 1,118 to 1,624 s each on 4 vCPUs (AMD EPYC 9755).", "saddles from proposed paths, in r²SCAN at the searches' cutoff, in our DFT code (105 atoms): 194 s on one H100."]}